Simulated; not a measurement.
{"formula": "LaPtSb", "space_group": "P6_3/mmc", "property": "optical response and colour of a metal", "method": {"name": "r²SCAN+rVV10", "program": "dft", "known_error": "In our tests on 21 metals, its reflectance near 633 nm missed the measured one by 4 percentage points in the median, but by 19 to 28 in copper, TiN and AuAl₂, and in an earlier test by 38 in VN."}, "notes": ["The spectrum is that of independent particles, without local fields or spin–orbit coupling. The free electrons' damping isn't calculated, but taken as 0.1 eV. The transitions between bands are smeared by 0.1 eV, and their lifetimes, which would smooth peaks and dips, are left out.", "A reflectance is a flat surface's at normal incidence, and the colour is that of its mirror reflection in daylight. They and ε are means over polarisations. The film is free-standing and has that mean ε, and the sunlight is AM1.5G. The sphere is far smaller than the wavelength, and a value for a range is a mean over photon energy.", "r²SCAN+rVV10 misplaces the f levels of La, so the transitions from or to them are unreliable.", "The lowest plasmon is taken as the first energy at which ε₁ rises through zero with an ε₂ under 2, or under 5 if that zero is sharp. The strongest peak of energy loss can lie far higher. Over 8 eV ε₁ often grazes zero, so the plasmon can be many eV wide, and another zero could have counted. Its energy hasn't been tested against measurement."], "structure": {"cell": {"a": 4.573, "c": 16.656}, "sites": [["La", "2a", 0, 0, 0], ["La", "2b", 0, 0, 0.25], ["Pt", "4f", "1/3", "2/3", 0.1324], ["Sb", "4f", "1/3", "2/3", 0.6202]], "relaxed_in": "r²SCAN+rVV10", "starting_structure": "a calculated one from the Alexandria database"}, "values": {"unscreened_plasma_energy_of_free_electrons_eV": 1.82, "least_unscreened_plasma_energy_over_polarisations_eV": 1.54, "polarisation_of_plasmon_and_onset": "across c", "lowest_plasmon_eV": 12.76, "interband_onset_eV": null, "reflectance_percent": {"450 nm": 43, "550 nm": 41, "633 nm": 49, "650 nm": 50}, "permittivity_at_633_nm": {"ε1": 3.2, "ε2": 17}, "interband_ε2": {"0.5 eV": 18, "0.75 eV": 8.4, "1 eV": 14, "1.25 eV": 21, "1.5 eV": 21, "2 eV": 16, "3 eV": 13, "5 eV": 8.1}, "colour_CIELAB": {"L*": 71, "a*": 5, "b*": -1, "C*": 5}, "sunlight_absorbed_by_an_opaque_piece_percent": 53, "daylight_through_a_10_nm_film_percent": 31, "width_of_hyperbolic_range_eV": 0.0, "absorption_of_a_small_sphere_in_water_um2_per_um3": {"400 to 700 nm": 14, "700 to 1350 nm": 3.7}, "mean_interband_ε2_from_800_to_2500_nm": 16}, "ground_state": {"method": "r²SCAN+rVV10", "program": "dft", "energy_above_hull_meV_per_atom": 0, "magnetic_order": "none"}, "notes_on_the_results": {"notes": ["The free electrons' plasma energy is 1.82 eV (1.9 across c and 1.5 along c). The plasmon is given for light polarised across c, where the crystal conducts best. That polarisation's ε₁ first rises through zero at 0.24 eV, but with an ε₂ of 43 that is too damped to count as a plasmon. The lowest zero that is sharp, or has little loss, is the plasmon at 12.76 eV.", "Up to 8 eV, the mean ε₂ of the transitions between bands has a local peak of 23 at 1.7 eV. For light polarised across c, the ε₂ of the transitions between bands is already over 1 at 0.3 eV, the lowest energy that is looked at, so no onset is given. A clear window, in which it stays under 1 just above the plasmon, is looked for only where the plasmon lies under 5 eV.", "At 633 nm, by axis, ε is 5.1 + 21i across c and −0.57 + 9.8i along c. Depending on the polarisation, it reflects 51% across c and 43% along c, a contrast of 8 points.", "The absorption of a small sphere of it in water has no strong, clear peak between 0.5 and 5 eV, but rises to 52 μm² per μm³ by 5 eV. The sphere's plasmon needs ε₁ near −3.5 and a small ε₂.", "From 5.47 eV to 7.32 eV, ε₁ is negative for one polarisation and positive for another, and that is the widest of several such stretches. But to count as hyperbolic it has to be larger in size than ε₂ in both, and no such range is 0.05 eV wide. Within that stretch it comes nearest at 6.20 eV, where ε is −2.0 + 8.2i across c and 1.6 + 6.4i along c."]}, "run_times": {"this_property": ["r²SCAN+rVV10 single point with independent-particle optics (12 atoms, 300 k-points, 241 bands, k·p interpolation between the k-points): 4.8 min on 4 vCPUs (Intel Xeon)."]}}